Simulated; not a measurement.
{"formula": "ZnSn2O5", "space_group": "Cmcm", "property": "point defect", "of": {"defect": "Er on Zn's site"}, "method": {"name": "r²SCAN supercell at one k-point, searched from several starting structures in PBEsol, corrected for its size, and set against HSE06's band edges, with the 4f electrons of Er held in the core, as many as Er³⁺ has", "program": "VASP 6.6.1, with our DFT code for the band edges and the permittivity, and pydefect 0.10.1 for the correction", "known_error": "This sort of defect wasn't checked systematically, but donors' levels deeper than 0.1 eV were 0.4 eV from measured ones on average, and anion vacancies' 0.6 eV; any level at which the 4f shell of Er gains or loses an electron is missing, and so is any charge that needs one; formation energies were 0.5 eV off for Schottky and Frenkel pairs, nearly all in halides, and a like calculation of neutral oxygen vacancies was 0.8 eV off."}, "notes": ["Charges from +1 to −1 were calculated, in a supercell of 80 atoms whose images lie 10.3 Å apart. There, at one mean-value k-point, away from Γ, VASP relaxed ten defect structures with PBEsol, and then, with r²SCAN, the best at each charge that the defect held. A relaxation stops, often at its first step in the second functional, once it is predicted to gain under 4 meV more in the first or 8 meV in the second, and that gain is counted. One that runs out of steps may have up to 50 meV left. The size correction (after Kumagai and Oba) uses a static permittivity of 9.2 to 15.7 by axis.", "The remaining notes are on the crystal's structure and ground state.", "The gap of an oxide of Zn, Cd, In or tetravalent Sn in r²SCAN is often half the real one."], "caution": "Some of these results are doubtful; see the notes after them.", "structure": {"cell": {"a": 3.937, "b": 10.326, "c": 10.28}, "sites": [["Zn", "4c", 0, 0.1823, 0.25], ["Sn", "8f", 0, 0.1368, 0.567], ["O", "4c", 0, 0.7752, 0.25], ["O", "8f", 0, 0.0513, 0.1135], ["O", "8f", 0, 0.3076, 0.06]], "relaxed_in": "r²SCAN", "starting_structure": "a calculated one from the Alexandria database"}, "values": {"host_band_gap_eV": 2.74, "stable_charges": [1, 0], "transition_levels": [{"charges": "+1/0", "above_valence_band_eV": 2.72, "below_conduction_band_eV": 0.02, "kind": "shallow donor"}], "formation_energy_with_fermi_level_at_valence_band_top_eV": {"+1": -2.21, "0": 0.51}, "formation_energy_with_fermi_level_in_mid_gap_eV": -0.84, "growth_for_these_energies": {"favours_the_defect": "most", "chemical_potentials_from_elements_at_0_K_eV": {"Er": -5.99, "Zn": -0.47}, "in_equilibrium_with": ["the phases into which the crystal would decompose, in its place", "elemental Sn", "solid SnO₂ from the Materials Project", "solid ZnO from the Materials Project", "solid Er₂Sn₂O₇ from the Materials Project"]}}, "ground_state": {"method": "r²SCAN", "program": "our DFT code", "energy_above_hull_meV_per_atom": 85, "magnetic_order": "none"}, "notes_on_the_results": {"notes": ["Aligned by the mean electrostatic potential, HSE06's valence-band top lies 0.87 eV below r²SCAN's, and its conduction-band bottom 0.25 eV above r²SCAN's, whose gap is 1.62 eV with the supercell's settings. These values leave out spin–orbit coupling, which hardly changes the ground state's gap. Unless it is said below, a deep level stays put while those edges move, so its depth changes by that edge's shift.", "The level (+1/0) is shallow: no deeper state of its electron was found by a search that began in PBEsol, and a hydrogen-like model with a calculated band mass of 0.25 free-electron masses binds it by roughly 0.022 eV.", "At a charge of +1, it has 6 O at 2.08 to 2.32 Å, where Zn had 6 O at 1.95 to 2.34 Å.", "These energies put the crystal 85 meV per atom above its competing phases of other formulas, so it is taken as level with them, which narrows the chemical potentials' range or fixes them.", "The 4f electrons of Er are held in the core, so any band edge, level or trapping that they would bring is left out. At a charge of −1 the extra electrons spread widely from each of the search's usual starting structures that settled in PBEsol, whose conduction band lies too low. So four distorted starting structures were relaxed again at a k-point where that band lies 1.15 eV higher. None gave a settled structure with those electrons localised in the gap. A DX centre isn't ruled out.", "O₂ is taken as no richer than at 1000 K and 1 bar, and all else is at 0 K. With the Fermi level less than 2.21 eV above the valence-band top its energy is below zero, so it would form until it had pushed the Fermi level back. No growth is in equilibrium with so unstable a crystal. Its own atoms' chemical potentials are on average 0.09 eV higher than those that are used, and one element's may be many times that, which would shift the formation energies, but not the levels.", "Only the nearest neighbours are listed, so longer bonds may be left out. HSE06 often makes so wide a gap too narrow, by a few tenths of an eV or, in the widest, by over 2 eV, so levels may lie further from one edge or both than is given, and one just inside the true gap may be missed. The edges' error also passes into the formation energies of charged states, and of those with a shallow or localised carrier."]}, "run_times": {"this_property": ["Our DFT code, r²SCAN single point (16 atoms, 48 k-points): 11 s on 4 vCPUs (Intel Xeon Platinum 8259CL).", "Our DFT code, HSE06 single point with band energies (16 atoms, 81 k-points, bands at 3 k-points): 83 s on 16 vCPUs (Intel Xeon).", "Our DFT code, r²SCAN single point with band energies (16 atoms, 96 k-points, bands at 4 k-points): 12 s on 4 vCPUs (Intel Xeon 6975P-C).", "Our DFT code, r²SCAN DFPT Γ-point phonons, permittivity and Born charges with their ground state (16 atoms, 80 k-points, further k-points of its own for the field's response): 6.0 min on 4 vCPUs (Intel Xeon Platinum 8488C).", "pydefect, finite-size charge corrections, 9 runs: 3 to 4 s each on 4 vCPUs (AMD EPYC), summing to 28 s.", "Its runs, timed or not, include those on the perfect crystal, and any on an element, but not those behind its hull of competing phases."]}}